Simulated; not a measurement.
{"formula": "LiEu2Pd4Si3", "space_group": "P-4m2", "property": "Bader charges", "method": {"name": "r²SCAN, with Bader's analysis of the density", "program": "our DFT code", "known_error": "In our tests on over 100 crystals, our DFT code's and VASP's mean charges of an element differed by 0.01 e in the median, and by about 0.3 e at most, in perchlorates, where our DFT code's match a calculation with all the electrons."}, "notes": ["Sites are numbered by element in the order of the structure's list, and are given only where an element's atoms differ by 0.05 e or more.", "A Bader charge is not an oxidation state: in a salt it's usually smaller, and in an alloy it also counts how the atoms share the space.", "Our own script averages the atoms' charges, and gives any maximum of the density on a bond between two like atoms of a non-metal or metalloid to those atoms.", "Electrons between the atoms, as in an electride, count as an atom's unless the density has a maximum there.", "The remaining notes are on the crystal's structure and ground state.", "r²SCAN puts Eu's filled 4f levels too high, which narrows the gap of a compound of divalent Eu or closes it, and its volume can be 5% too small. It also binds trivalent Eu too weakly, by about 0.6 eV for each Eu atom beyond its usual error, in our test against measurement.", "r²SCAN can choose the wrong magnetic order in a metal."], "values": {"mean_charges_e": {"Li": 0.85, "Eu": 1.4, "Pd": -1.01, "Si": 0.13}, "charges_of_unlike_sites_e": {"Pd1": -0.78, "Pd2": -0.81, "Pd3": -1.23, "Si1": -0.1, "Si2": 0.25}, "mean_basin_volumes_Å3": {"Li": 3.2, "Eu": 18.9, "Pd": 22.3, "Si": 16.5}}, "structure": {"cell": {"a": 4.238, "c": 10.002}, "sites": [["Li", "1a", 0, 0, 0], ["Eu", "2g", 0, 0.5, 0.2473], ["Pd", "1c", 0.5, 0.5, 0.5], ["Pd", "1d", 0, 0, 0.5], ["Pd", "2g", 0, 0.5, 0.8697], ["Si", "1b", 0.5, 0.5, 0], ["Si", "2g", 0, 0.5, 0.6266]], "relaxed_in": "r²SCAN", "starting_structure": "a guess, made by putting other elements into another crystal's structure, and relaxing or resizing it with learned potentials"}, "ground_state": {"method": "r²SCAN", "program": "our DFT code", "energy_above_hull_meV_per_atom": 0, "magnetic_order": "antiferromagnetic"}, "run_times": {"this_property": ["Our DFT code, r²SCAN single point with Bader charges (20 atoms, 288 k-points, spin-polarised): 3.1 min on 16 vCPUs (Intel Xeon)."]}}